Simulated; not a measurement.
{"title": "On amorphous SiO₂ with 1.4 free OH per nm², one Si atom takes 1 CH₃COO", "sort": "removal by an acid", "process": "A model of a step in thermal atomic layer etching. Materials and reagents are varied systematically, so this pair needn't be a known or workable etch.", "surface": "amorphous SiO₂ with 1.4 free OH per nm². The reacting atom is one of the top Si atoms, chosen for its low coordination. It starts with 4 O as neighbours.", "notation": "Each energy is that of its equation's right side less the left, so it's negative where energy is released. What isn't in square brackets is a gas.", "series": [{"series": "On oxides, a metal atom takes 1 CH₃COO", "what_changes": "the surface", "here": "amorphous SiO₂ with 1.4 free OH per nm²"}, {"series": "On amorphous SiO₂ with 1.4 free OH per nm², one Si atom takes 1 of an anionic ligand", "what_changes": "the ligand", "here": "CH₃COO"}, {"series": "On amorphous SiO₂ with 1.4 free OH per nm², one Si atom takes one CH₃COO after another", "what_changes": "their number", "here": 1}], "method": {"slab": "The slab was cut from a glass that the learned potential PET-MAD-S 1.6 quenched from the melt, and that r²SCAN+rVV10 relaxed to zero stress. Its lower part is held, and the cut bonds there are capped with H or OH. That potential chose which silanols to condense, and annealed the top, and r²SCAN+rVV10 then chose among several forms. For this record DFT relaxed all but the 34 held atoms of the slab's 95 (Si₂₉H₈O₅₈), in a periodic cell of 12.05 by 12.04 Å at 91° (1.45 nm²) that is 30 Å high.", "dft": "Plane-wave PAW DFT in our DFT code, with a cutoff of 570 eV (around which the plane waves fade out), the Γ point alone, Gaussian smearing of 0.02 eV and a dipole correction. Each gas is one molecule in a box, at the same cutoff. Structures were converged on r²SCAN+rVV10's own forces, to 0.03 eV/Å unless a doubt says otherwise, by our optimiser, in which a learned potential only chooses the next point. Each energy is then a single point with a search for lower electronic states, magnetic ones included. The values in HSE06-D3(BJ), rev-vdW-DF2, RPBE and ωB97M-V are such single points on r²SCAN+rVV10's structures, and not those methods' own minima or saddles. RPBE has no dispersion term, so can put a state that dispersion binds, as it does a large adsorbed molecule, far too high.", "search": "Each changed surface was searched with the potential PET-MAD-S 1.6, learned from r²SCAN without spin, with D3(BJ) added, in 480 relaxations from random starts, short hot dynamics, ligands placed anew, hops of anions and hops of protons. Only forms in which every ligand is whole and bonded to the reacting atom, and no other metal atom has moved by over 1.6 Å, were counted. None was counted in which a bridge between two other Si has opened. Those counts include a deeper search, from new starts and with more moves of anions, for the surface with 1 CH₃COO on its Si atom and 1 H on its O atoms. For the surface with 1 CH₃COO on its Si atom and 1 H on its O atoms, DFT also relaxed a form that was found from another start. Molecules' shapes and spins were searched with the learned potential OrbMol-v2. DFT relaxed the lowest one or few of each, and its own lowest is given. A lower form may exist."}, "known_errors": ["This sort missed our check against whether acetylacetone etches oxide powders continuously, a little or not at all, which tests only an order. Over 9 cases, the energy of an atom's whole removal from one flat face in r²SCAN+rVV10 put 7 of 20 like pairs (35%) in the measured order, where the mark was 75% and chance gives 50%. So these energies alone don't tell which oxides an acid etches. No other acid was tested. Split afterwards, 4 of 6 pairs of one valence were right, but only 3 of the other 14. The likely reason is that these energies lack the entropy of the gas that is used up, and so favour a metal that takes more ligands.", "A search with twice the effort and another seed led DFT to a form of one of the changed surfaces over 0.1 eV lower in 11 of 46 repeated cases (by up to 1.33 eV). Those repeats were made without any deeper search. On halides, slabs with 1.5 to 2.1 times the atoms changed 12 cases' energies by 0.076 eV on average (2.1% of their mean size), and by at most 0.22. VASP, on the same structures and where it found the same total moments, changed 26 cases' energies by 0.035 eV on average (1.3% of their mean size), and by at most 0.18. A finer k-mesh changed 24 cases' energies by 0.007 eV on average (0.2% of their mean size), and by at most 0.08.", "With two or more ligands on the atom, one search alone can miss a far lower form. ", "Molecules and crystals passed our check of the changes between like cases, against measured or tabulated enthalpies, which include the vibrations that these energies lack. r²SCAN+rVV10's mean errors, with their shares of the enthalpies' mean size, were 0.17 eV (5%) for 19 sublimations of halides, 0.10 eV (9%) for 13 gaseous dimers and adducts, 0.31 eV (33%) for 9 gas reactions that each exchange two to four F for Cl (half of it from InF₃ alone) and 0.33 eV (35%) for 4 reactions that form gaseous acetylacetonates. In the first two groups its values mostly lie above the enthalpies. On r²SCAN+rVV10's structures the four shares were 4, 8, 50 and 52% in HSE06-D3(BJ); 11, 10, 39 and 46% in rev-vdW-DF2; 43, 42, 41 and 53% in RPBE; 4, 5, 35 and 24% in ωB97M-V.", "Energies are electronic ones, extrapolated to no smearing, with no zero-point, thermal or entropy terms and no spin–orbit coupling. They hold for this slab and coverage, and the slab's size wasn't varied for this case.", "These are differences between minima. No barrier was calculated, nor any decomposition of the ligands, and each gas is the one written molecule, though some would condense or form larger ones."], "doubts": ["This is one patch of 1.5 nm² of one glass, whose sites differ from each other and from other patches'. It has strained small rings, and hollows about 5 Å deep. Its two silanols are a vicinal pair, with no hydrogen bond. One top Si is strongly flattened, and may be unusually reactive.", "The reacting Si is in a strained three-membered ring, so it's probably more reactive than most of a silica surface."], "values": [{"quantity": "energy to take up the last ligand from its acid", "definition": "[the starting surface] + CH₃COOH → [the surface with 1 CH₃COO on its Si atom and 1 H on its O atoms]", "eV": {"r²SCAN+rVV10": -1.88, "HSE06-D3(BJ)": -1.88, "rev-vdW-DF2": -1.6, "RPBE": -0.82, "ωB97M-V": -1.78}, "agreement": "The 4 methods with dispersion agree on the sign, and span 0.28 eV, or 15% of r²SCAN+rVV10's value. RPBE, without dispersion, has the same sign as r²SCAN+rVV10."}], "states": {"about": "All of these are r²SCAN+rVV10's, unless a key names another method. An atom's number is its place in the cell, and a bonded neighbour is any atom within about 1.3 times the sum of the covalent radii. A slab's gap and edges are those of the whole thin slab at its k-points, surface states and underside included, so they aren't the material's own. The dipole is the whole cell's, and is positive where its positive end is on top. Numbers differ from state to state. Positions are those of the reacting atom, its ligands and their bonded neighbours, or of the atoms around a vacancy, with the vacuum along +z.", "each": [{"state": "the starting surface", "formula": "Si₂₉H₈O₅₈", "bonded_neighbours_Å": {"Si79": "O94 1.62, O70 1.62, O68 1.65, O80 1.67"}, "bonds_that_tie_it_to_the_surface_Å": {"Si79": [1.62, 1.65, 1.67]}, "bader_charges_e": {"Si79": 3.34}, "gap_eV": {"r²SCAN+rVV10": 5.78, "HSE06-D3(BJ)": 6.88}, "band_edges_from_the_vacuum_eV": {"r²SCAN+rVV10": {"highest_filled": -7.85, "lowest_empty": -2.07}, "HSE06-D3(BJ)": {"highest_filled": -8.77, "lowest_empty": -1.89}}, "dipole_e_Å": -0.31, "positions_Å": "O68 11.74 6.12 13.35; O70 9.80 6.16 15.10; Si79 11.40 6.35 14.95; O80 12.15 7.78 15.38; O94 12.05 5.18 15.87"}, {"state": "the surface with 1 CH₃COO on its Si atom and 1 H on its O atoms", "formula": "Si₂₉C₂H₁₂O₆₀", "other_starts_relaxed_by_dft_lie_higher_by_eV": [0.0, 0.0, 0.0, 0.13, 0.18, 0.21, 0.21], "bonded_neighbours_Å": {"Si79": "O70 1.60, O94 1.61, O68 1.63, O99 1.66", "H103": "O80 0.98"}, "bonds_that_tie_it_to_the_surface_Å": {"Si79": [1.6, 1.63]}, "ligands'_bonds_to_metal_atoms_Å": ["CH₃COO: O99–Si79 1.66"], "rise_from_its_starting_place_Å": -0.25, "bader_charges_e": {"Si79": 3.34, "O96": -1.24, "O99": -1.43, "sum over the ligands": -0.83}, "gap_eV": {"r²SCAN+rVV10": 5.79, "HSE06-D3(BJ)": 6.93}, "band_edges_from_the_vacuum_eV": {"r²SCAN+rVV10": {"highest_filled": -7.75, "lowest_empty": -1.97}, "HSE06-D3(BJ)": {"highest_filled": -8.7, "lowest_empty": -1.77}}, "dipole_e_Å": -0.38, "positions_Å": "O68 11.62 6.05 13.24; O70 9.65 4.83 14.56; Si79 11.01 5.66 14.70; O80 12.79 8.36 16.11; O94 10.64 6.94 15.61; O96 13.43 5.81 16.73; C97 13.14 4.76 16.21; C98 13.90 3.49 16.40; O99 12.10 4.61 15.37; H100 13.22 2.68 16.65; H101 14.66 3.61 17.16; H102 14.37 3.23 15.44; H103 13.15 7.53 16.49"}, {"state": "CH₃COOH", "formula": "C₂H₄O₂", "bonded_neighbours_Å": {"H1": "O2 0.97"}, "bader_charges_e": {"H1": 0.59, "O5": -1.23}}]}, "run_times": ["r²SCAN+rVV10 relaxation in our DFT code, with the learned potential PET-MAD choosing the steps, 9 runs (95 to 103 atoms): 41 to 222 s each on 16 vCPUs (AMD EPYC, Intel Xeon).", "r²SCAN+rVV10 single point in our DFT code, with a search for lower electronic states, 9 runs (95 to 103 atoms): 50 to 110 s each on 16 vCPUs (AMD EPYC, Intel Xeon).", "search for low forms with the learned potential PET-MAD and D3(BJ), 5 runs (95 to 103 atoms): 1,894 to 6,068 s each on 16 vCPUs (AMD EPYC).", "rev-vdW-DF2 single point in our DFT code, with a search for lower electronic states, 2 runs (95 to 103 atoms): 41 to 82 s each on 16 vCPUs (AMD EPYC).", "RPBE single point in our DFT code, with a search for lower electronic states, 2 runs (95 to 103 atoms): 34 to 93 s each on 16 vCPUs (AMD EPYC, Intel Xeon).", "HSE06-D3(BJ) single point in our DFT code, with a search for lower electronic states (95 atoms): 17 s on one H200.", "ωB97M-V single point in our DFT code, with a search for lower electronic states (95 atoms): 24 s on one H200.", "HSE06-D3(BJ) single point in our DFT code, with a search for lower electronic states (103 atoms): 18 s on one H100.", "ωB97M-V single point in our DFT code, with a search for lower electronic states (103 atoms): 28 s on one H100.", "search for a molecule's low forms with the learned potential OrbMol-v2 (8 atoms): 14 s on 8 vCPUs (Intel Xeon).", "r²SCAN+rVV10 relaxation of a molecule in our DFT code, with the learned potential OrbMol-v2 choosing the steps (8 atoms): 18 s on 16 vCPUs (AMD EPYC).", "r²SCAN+rVV10 single point of a molecule in our DFT code, with a search for lower electronic states (8 atoms): 40 s on 8 vCPUs (AMD EPYC).", "rev-vdW-DF2 single point of a molecule in our DFT code, with a search for lower electronic states (8 atoms): 25 s on 8 vCPUs (AMD EPYC).", "RPBE single point of a molecule in our DFT code, with a search for lower electronic states (8 atoms): 12 s on 8 vCPUs (AMD EPYC).", "HSE06-D3(BJ) single point of a molecule in our DFT code, with a search for lower electronic states (8 atoms): 28 s on 8 vCPUs (AMD EPYC).", "ωB97M-V single point of a molecule in our DFT code, with a search for lower electronic states (8 atoms): 117 s on 8 vCPUs (AMD EPYC)."]}